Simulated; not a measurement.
{"formula": "Rb2SrAg2H6", "space_group": "R-3m", "property": "refractive index and optical absorption", "method": {"name": "r²SCAN by independent particles, moved to HSE06's gap, without excitons, local fields, phonons or spin–orbit coupling", "program": "dft", "known_error": "In our tests on 54 crystals with direct gaps over 1.2 eV, it missed the refractive index measured below the gap by 3% on average, while Abbe numbers were about a quarter too high, and absorption near the edge was often only half the measured."}, "notes": ["The onsets share the error of HSE06's gap. In our tests on 80 compounds of Cu or Ag, HSE06 missed the measured gap by 0.35 eV on average, and was usually too narrow.", "Coordinates of k are in the reciprocal axes of the conventional cell.", "The remaining notes are on the crystal's structure and ground state.", "The gap in r²SCAN is typically 20 to 30% too narrow, by our tests."], "values": {"refractive_index_at_long_wavelengths": 1.87, "electronic_permittivity": 3.5, "refractive_index_at_589_nm": 1.96, "refractive_index_at_589_nm_by_polarisation": {"across c": 1.97, "along c": 1.94}, "birefringence_at_long_wavelengths": 0.024, "birefringence_at_589_nm": 0.027, "abbe_number": 13, "onset_of_direct_absorption_at_1_per_μm_eV": 3.22, "onset_above_band_gap_eV": 0.39, "onset_of_direct_absorption_at_10_per_μm_eV": 4.07, "direct_absorption_at_589_nm_per_μm": 0, "efficiency_of_an_ideal_solar_cell_0.5_μm_thick_by_direct_absorption_percent": 2.3}, "structure": {"cell": {"a": 6.189, "c": 19.272}, "sites": [["Rb", "6c", 0, 0, 0.2134], ["Sr", "3a", 0, 0, 0], ["Ag", "6c", 0, 0, 0.4184], ["H", "18h", 0.1659, 0.8341, 0.5815]], "relaxed_in": "r²SCAN", "starting_structure": "a calculated one from the Alexandria database"}, "ground_state": {"method": "r²SCAN", "program": "dft", "energy_above_hull_meV_per_atom": 50, "magnetic_order": "none"}, "notes_on_the_results": {"notes": ["Every transition is moved up by 0.69 eV, which makes the least direct gap 3.21 eV, as in HSE06. The band gap in HSE06 is 2.83 eV, and without phonons nothing is absorbed between the two.", "The transition across r²SCAN's least direct gap, at the zone-boundary point k = (0, 0, 1.5), is allowed: its Kane energy 2|p|²/m is 1.20 eV, as a mean over polarisations (1.8 across c and 0.00 along c). That is summed over the 2 transitions within about 0.03 eV of the lowest.", "Some polarisation reaches 1 per μm at 3.21 eV, and at 3.47 eV all of them do, a spread of 0.26 eV. By axis, it is first reached at 3.21 eV across c and 3.47 eV along c.", "Up to 10 eV, the mean ε₂, smoothed by 0.1 eV, has peaks of 4.9 at 4.9 eV, 3.9 at 6.8 eV and 5.0 at 7.2 eV.", "Sunlight (AM1.5G) offers 2.9 mA/cm² above the band gap of 2.83 eV, of which a film 500 nm thick on a mirror, with no reflection at its front, absorbs 1.0 by direct transitions. With only the radiative loss of a perfect absorber with that gap, a film's efficiency would be 2.3%. With so indirect a gap a real film also absorbs with a phonon's help, as silicon does, and could be far more efficient.", "The remaining notes are on the crystal's structure and ground state.", "The crystal's relaxation began in space group C2/m with 11 atoms in the primitive cell, and ended within 0.03 Å of the higher symmetry of space group R-3m."]}, "run_times": {"this_property": ["HSE06 single point with band energies (11 atoms, 45 k-points, bands at 5 k-points): 20 s on 16 vCPUs (Intel Xeon).", "r²SCAN single point with independent-particle optics (11 atoms, 84 k-points, 83 bands, k·p interpolation between the k-points): 53 s on 4 vCPUs (Intel Xeon).", "r²SCAN single point with independent-particle optics (11 atoms, 84 k-points, 1 k-point for the optics, 26 empty bands): 15 s on 4 vCPUs (Intel Xeon).", "Together these used 9.9 vCPU-minutes."]}}